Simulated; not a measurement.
{"formula": "LaBO3", "space_group": "Ama2", "property": "orbital make-up of the electronic states", "method": {"name": "r²SCAN, with Löwdin's projections of the states", "program": "our DFT code", "known_error": "In our tests on 61 crystals, our DFT code and VASP agreed within 0.05 eV on a centre and 1 point on a share nine times in ten, but another choice of orbitals often changes a share by 10 to 60% of itself, and typically moves a centre by 0.1 eV, or by 0.3 for an early metal's d and 0.7 for a metal's p."}, "notes": ["Our DFT code projects the states on free atoms' orbitals, made orthogonal by Löwdin's method, and our own script averages over energy, so counts and shares are approximate.", "A shell's centre is the mean energy of the middle 80% of its filled states, over all its element's atoms, and its marks are the means around their 10% and 90% points. Its count includes its share of the bonds, so a formally empty shell has one too.", "What a shell has below the lowest energy that is counted, as in the 2s bands of N, O and F, is left out, so its count can be short.", "Energies are from the valence-band top, and states are counted down to −12 eV. A shell may have gaps between its marks, so its centre is a mean and needn't be a level. Weight in a distant band can pull a mark far out, and the centre too.", "The shares of the highest filled and the lowest empty state are means over any states that are degenerate with them. Those within 0.3 eV can differ, since a flatter band nearby can outweigh that state.", "The rest of the states lies in shells that aren't named, such as most elements' outer s, or in no orbital, as between the atoms. At the lowest empty state it is so large that the named shells are a poor description. Most metals' empty p shells aren't projected on, so their neighbours' counts and shares take in part of that weight.", "The d shell of La is wide enough to take in part of the neighbours' states, so its weight in the filled states can be too high.", "The f shell of La is empty in the free atom, so its count is mixed in from other states, and its weight in the filled states depends much on the projection.", "r²SCAN puts the empty f levels of La too low, so their share of the lowest empty states can be too high.", "The remaining notes are on the crystal's structure and ground state.", "The gap in r²SCAN is typically 20 to 30% too narrow, by our tests."], "structure": {"cell": {"a": 8.984, "b": 6.925, "c": 4.432}, "sites": [["La", "4a", 0, 0, 0], ["B", "4b", 0.25, 0.1368, 0.4198], ["O", "4b", 0.25, 0.0669, 0.1298], ["O", "8c", 0.1115, 0.1699, 0.5474]], "relaxed_in": "r²SCAN", "starting_structure": "a calculated one from the Alexandria database"}, "values": {"filled_shells": {"La 5d": {"electrons_per_atom": 1.1, "centre_eV": -3.04, "lower_mark_eV": -5.4, "upper_mark_eV": -1.1}, "La 4f": {"electrons_per_atom": 0.2, "centre_eV": -1.9, "lower_mark_eV": -4.7, "upper_mark_eV": -0.5}, "B 2p": {"electrons_per_atom": 1.0, "centre_eV": -4.21, "lower_mark_eV": -4.9, "upper_mark_eV": -3.5}, "O 2p": {"electrons_per_atom": 4.8, "centre_eV": -2.57, "lower_mark_eV": -5.2, "upper_mark_eV": -0.8}}, "shares_within_0.3_eV_of_the_valence_band_top_percent": {"O 2p": 90, "La 4f": 3, "La 5d": 2, "the rest": 4}, "shares_within_0.3_eV_of_the_conduction_band_bottom_percent": {"La 4f": 51, "La 5d": 32, "O 2p": 5, "B 2p": 4, "the rest": 7}, "shares_of_the_highest_filled_state_percent": {"O 2p": 91, "La 4f": 4, "the rest": 5}, "shares_of_the_lowest_empty_state_percent": {"La 4f": 23, "La 5d": 6, "O 2p": 1, "the rest": 71}}, "ground_state": {"method": "r²SCAN", "program": "our DFT code", "energy_above_hull_meV_per_atom": 82, "magnetic_order": "none"}, "notes_on_the_results": {"notes": ["The remaining notes are on the crystal's structure and ground state.", "The crystal lies 82 meV per atom above another structure of this formula, a measured one (COD 2208746) in space group Pnma."]}, "run_times": {"this_property": ["Our DFT code, r²SCAN single point with density of states (10 atoms, 147 k-points, 1,575-point k-mesh for the density of states): 30 s on 16 vCPUs (Intel Xeon)."]}}